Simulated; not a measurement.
{"formula": "HfZr3Co8", "space_group": "R3m", "property": "magnetic moments under pressure", "method": {"name": "r²SCAN, from cells of slightly less and more volume with the shape and atoms relaxed, at 0 K", "program": "dft", "known_error": "In our tests of r²SCAN on three strongly magnetic metals, the net moment's fall with pressure was within 12% of the measured one in two of them, but three times too small in YFe₂, and in 29 crystals whose d ln m/d ln V was 1 or more, another meta-GGA found no magnetic order in half, and typically differed by a factor of two in the rest."}, "notes": ["The values leave out spin–orbit coupling.", "The remaining notes are on the crystal's structure and ground state.", "r²SCAN puts the magnetic metals Cr, Fe and Co too low in energy beside many of their compounds, so one that has been made can seem unstable, most of all where that element is among its competing phases.", "r²SCAN can give a metal moments that are too large, or that the real one lacks, and can choose the wrong order."], "structure": {"cell": {"a": 4.902, "c": 24.017}, "sites": [["Hf", "3a", 0, 0, 0], ["Zr", "3a", 0, 0, 0.1248], ["Zr", "3a", 0, 0, 0.5], ["Zr", "3a", 0, 0, 0.6251], ["Co", "3a", 0, 0, 0.3126], ["Co", "3a", 0, 0, 0.8125], ["Co", "9b", 0.1663, 0.8337, 0.8962], ["Co", "9b", 0.1667, 0.8333, 0.3954]], "relaxed_in": "r²SCAN", "starting_structure": "a calculated one from the Alexandria database"}, "values": {"log_moment_slope_with_log_volume": 1.72, "hydrostatic_bulk_modulus_GPa": 170}, "ground_state": {"method": "r²SCAN", "program": "dft", "energy_above_hull_meV_per_atom": 35, "magnetic_order": "ferromagnetic"}, "notes_on_the_results": {"notes": ["With 2% less and more volume (steps of 0.02 in ln V), and the shape and atoms relaxed, in the same magnetic order, the pressure changes by +3.55 and −3.25 GPa, which is a bulk modulus of 170 GPa. Each 1% of volume changes a by 0.33% and c by 0.33%.", "The integral of the spin density's size, which is 1.17 μB per atom, changes by −3.42% when squeezed and by +3.47% when stretched, so d ln m/d ln V is 1.72. The net moment changes by −0.093 and +0.099 μB per formula unit."]}, "run_times": {"this_property": ["r²SCAN relaxation in a fixed cell, 5 runs (12 atoms, 500 k-points, spin-polarised): from 36 s (2 steps) to 54 s (4 steps) on 16 vCPUs (AMD EPYC), summing to 3.6 min."]}}